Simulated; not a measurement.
{"formula": "La2SiO5", "space_group": "P2_1/c", "property": "effective masses", "method": {"name": "r²SCAN without spin–orbit coupling or phonons, as the bare bands' conductivity masses, averaged over each edge's carriers at 300 K", "program": "The DFT code and BoltzTraP2 26.3.1", "known_error": "We have no test on bands as narrow as its electrons', whose masses depend strongly on the functional, and whose real carriers often hop as small polarons, while in our tests the holes' masses of nine semiconductors were 13% off HSE06's."}, "notes": ["A carrier's mass is the harmonic mean over directions.", "The distance to the next band is the least at one k-point, among the states within 0.1 eV of the edge.", "A density-of-states mass gives the effective density of states at 300 K, and can lie under the conductivity mass where a band isn't parabolic.", "Coordinates of k are in the reciprocal axes of the conventional cell.", "The remaining notes are on the crystal's structure and ground state.", "The gap in r²SCAN is typically 20 to 30% too narrow, by our tests."], "caution": "The crystal's structure or ground state is in some doubt; see the notes after the results.", "values": {"electron_mass_mₑ": 24, "electron_masses_by_direction_mₑ": {"at 13° from a": 22, "along b": 24, "at 13° from the normal to the ab plane": 28}, "electron_density_of_states_mass_mₑ": 14, "effective_density_of_conduction_states_at_300_K_per_cm3": 1.3e+21, "conduction_bottom_at": "Γ", "distance_to_the_next_conduction_band_eV": 0.0, "hole_mass_mₑ": 2.7, "hole_masses_by_direction_mₑ": {"along b": 1.6, "at 3° from the normal to the ab plane": 2.8, "at 3° from a": 7.5}, "hole_density_of_states_mass_mₑ": 2.5, "effective_density_of_valence_states_at_300_K_per_cm3": 1e+20, "valence_top_at": "zone-boundary point k = (0.5, 0, 0)", "distance_to_the_next_valence_band_eV": 0.08}, "structure": {"cell": {"a": 9.306, "b": 7.591, "c": 7.023, "beta": 108.85}, "sites": [["La", "4e", 0.0106, 0.125, 0.233], ["La", "4e", 0.3895, 0.1566, 0.0946], ["Si", "4e", 0.299, 0.5756, 0.0421], ["O", "4e", 0.112, 0.1269, 0.9531], ["O", "4e", 0.1207, 0.6314, 0.9945], ["O", "4e", 0.2916, 0.0724, 0.3674], ["O", "4e", 0.3656, 0.0371, 0.7514], ["O", "4e", 0.4087, 0.7414, 0.053]], "relaxed_in": "r²SCAN", "starting_structure": "a calculated one from the Materials Project"}, "ground_state": {"method": "r²SCAN", "program": "dft", "energy_above_hull_meV_per_atom": 0, "magnetic_order": "none"}, "notes_on_the_results": {"notes": ["The remaining notes are on the crystal's structure and ground state.", "Learned potentials relaxed some other structures of this formula and put them higher, and DFT didn't calculate them, so one may still be lower."]}, "run_times": {"this_property": ["r²SCAN single point with band energies, 5 runs (32 atoms, 24 k-points): from 22 s (bands at 39 k-points) to 2.4 min (bands at 320 k-points) on 16 vCPUs, summing to 6.8 min.", "BoltzTraP2, band interpolation and Boltzmann transport (32 atoms, 24 bands, 348 irreducible k-points): 10 s on 4 vCPUs (AMD EPYC).", "Together these used 1.8 vCPU-hours."]}}